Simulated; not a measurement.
{"formula": "Ta3RhIr2", "space_group": "P4/mmm", "property": "relaxed structure and formation energy", "method": {"name": "r²SCAN", "program": "dft", "known_error": "On alloys and other crystals with few anions or none in our tests, it missed measured formation enthalpies by 0.05 eV per atom and volumes by 1.5% on average. Its competing phases and elements may have used any of our builds. Put on one zero, their energies agreed within 0.13 meV per atom in nine of ten, but about one magnetic run in fifty ended in another state."}, "notes": ["A learned potential took the relaxation's first steps, and DFT finished it. No distortion of lower symmetry was looked for, except any that an order of spins or orbitals brings, so the crystal may be unstable against one.", "The values with spin–orbit coupling rest on a further run, with no atom moved. All the others leave it out.", "The hull is built from a list of measured and predicted phases of these elements, in the same method. Most of those were relaxed by a learned potential and then loosely by DFT, which in a few left the potential's cell as it was.", "In our tests the cohesive energies of 22 transition metals missed by 0.4 eV per atom on average, and a compound carries its elements' errors in proportion.", "The states at the Fermi level are averaged over about 0.1 eV.", "A label such as Ta1 counts that element's sites, in the structure's order.", "The formation energy is relative to bcc Ta, fcc Rh and fcc Ir.", "Our list of phases has no other structure of this formula, so none was compared."], "values": {"formation_energy_eV_per_atom": -0.601, "energy_above_hull_meV_per_atom": 28, "cohesive_energy_eV_per_atom": 7.86, "band_gap_eV": 0.0, "states_at_fermi_level_per_eV_per_atom": 0.7, "unenhanced_sommerfeld_coefficient_mJ_per_K2_per_mol_of_atoms": 1.65, "density_g_per_cm3": 18.09, "volume_Å3_per_atom": 15.76, "magnetic_order": "none", "formation_energy_with_spin_orbit_eV_per_atom": -0.606, "band_gap_with_spin_orbit_eV": 0.0, "states_at_fermi_level_with_spin_orbit_per_eV_per_atom": 0.71, "dimensions_of_bonding": 3, "is_polar": false, "nearest_neighbours_Å": {"Ta–Ir": 2.78, "Ta–Rh": 2.79}, "neighbours": {"Ta1": "8 Ir at 2.80 Å and 4 Ta at 2.87 Å [cuboctahedron]", "Ta2": "4 Ir at 2.78 Å, 4 Rh at 2.79 Å and 4 Ta at 2.87 Å [cuboctahedron]", "Rh": "8 Ta at 2.79 Å and 4 Rh at 2.87 Å [cuboctahedron]", "Ir": "8 Ta (4 at 2.78 and 4 at 2.80 Å) and 4 Ir at 2.87 Å [cuboctahedron]"}, "shortest_distances_of_other_pairs_Å": {"Rh–Ir": 3.82}, "lowest_mixture_of_other_formulas": [{"formula": "TaIr", "space_group": "Cmcm", "share_of_atoms": 0.583, "formation_energy_eV_per_atom": -0.652, "structure_is_by_analogy": true}, {"formula": "TaRh2", "space_group": "I4_1/amd", "share_of_atoms": 0.25, "formation_energy_eV_per_atom": -0.633, "structure_is_from": "our own calculations"}, {"formula": "Ta3Ir", "space_group": "Pm-3n", "share_of_atoms": 0.167, "formation_energy_eV_per_atom": -0.542, "structure_is_by_analogy": true}], "energy_above_that_mixture_meV_per_atom": 28}, "structure": {"cell": {"a": 2.866, "c": 11.511}, "sites": [["Ta", "1a", 0, 0, 0], ["Ta", "2g", 0, 0, 0.3339], ["Rh", "1d", 0.5, 0.5, 0.5], ["Ir", "2h", 0.5, 0.5, 0.1679]], "relaxed_in": "r²SCAN", "before_relaxation": {"source": "a calculated one from the Alexandria database", "space_group": "P4/mmm", "cell": {"a": 2.886, "c": 11.578}, "sites": [["Ta", "1a", 0, 0, 0], ["Ta", "2g", 0, 0, 0.3339], ["Rh", "1d", 0.5, 0.5, 0.5], ["Ir", "2h", 0.5, 0.5, 0.1678]]}}, "notes_on_the_results": {"notes": ["The TaIr in the mixture lies 11 meV per atom below a measured form, which is in space group Pmma (COD 1523600).", "No lower state came from starting with parallel or opposed spins."]}, "run_times": {"relaxation_and_ground_state": ["The learned potential PET-MAD, first guess at the structure, which DFT may not use (6 atoms): 18 s on 4 vCPUs (AMD EPYC).", "r²SCAN single point, 14 runs: from 7 s (6 atoms, 324 k-points, light settings) to 30 s (12 atoms, 216 k-points, spin-polarised, light settings) on 4 vCPUs (AMD EPYC), summing to 3.2 min.", "r²SCAN relaxation (6 atoms, 392 k-points, 6 steps): 16 s on 4 vCPUs (AMD EPYC).", "r²SCAN relaxation (6 atoms, 864 k-points, 5 steps): 9 s on 16 vCPUs (AMD EPYC).", "r²SCAN single point with band energies (6 atoms, 484 k-points, bands at 207 k-points): 21 s on 4 vCPUs (AMD EPYC).", "r²SCAN single point with density of states (6 atoms, 200 k-points, 1,600-point k-mesh for the density of states): 15 s on 4 vCPUs (AMD EPYC).", "r²SCAN+SOC single point with density of states (6 atoms, 200 k-points, 1,600-point k-mesh for the density of states): 13 s on 16 vCPUs (AMD EPYC).", "Together these used 23 vCPU-minutes."]}}